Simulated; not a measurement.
{"formula": "Ba2MoN3", "space_group": "P-1", "property": "spin–orbit splittings at the band edges", "method": {"name": "r²SCAN with spin–orbit coupling", "program": "dft", "known_error": "In our tests on 11 semiconductors with no atom heavier than tellurium, r²SCAN's split-off energies were typically 5% under the measured ones (in Carrier and Wei, arXiv:cond-mat/0403409), while its gaps are usually too narrow, and its spin splittings have had only one test against measurement (Sakano et al., arXiv:1205.3005)."}, "notes": ["The bands, and so the gap, were made self-consistent with spin–orbit coupling, with no atom moved.", "The crystal has an inversion, which with time reversal keeps every level twofold, so no band's spins are split.", "Coordinates of k are in the reciprocal axes of the conventional cell."], "values": {"r²SCAN_gap_without_the_coupling_eV": 0.75, "r²SCAN_gap_with_the_coupling_eV": 0.76, "valence_top_at": "near k = (0.06, 0.29, −0.13)", "conduction_bottom_at": "near k = (0.03, −0.32, 0.2)", "valence_spin_splitting_meV": 0, "valence_spin_splitting_coefficient_α_eV_Å": 0, "conduction_spin_splitting_meV": 0, "conduction_spin_splitting_coefficient_α_eV_Å": 0}, "structure": {"cell": {"a": 6.201, "b": 6.446, "c": 7.196, "alpha": 72.34, "beta": 67.64, "gamma": 63.36}, "sites": [["Ba", "2i", 0.0799, 0.1911, 0.1804], ["Ba", "2i", 0.3411, 0.5666, 0.2958], ["Mo", "2i", 0.3571, 0.059, 0.6864], ["N", "2i", 0.1148, 0.3506, 0.7446], ["N", "2i", 0.3165, 0.9107, 0.4967], ["N", "2i", 0.4142, 0.8374, 0.9082]], "relaxed_in": "r²SCAN", "starting_structure": "a guess, made by putting other elements into a known structure and scaling its cell"}, "ground_state": {"method": "r²SCAN", "program": "dft", "energy_above_hull_meV_per_atom": 0, "magnetic_order": "none"}, "notes_on_the_results": {"notes": ["Without the coupling, neither edge is a threefold level that lies clear of the other bands, so no split-off energy is given.", "The remaining notes are on the crystal's structure and ground state.", "At its size, the gap in r²SCAN is typically 20 to 40% too narrow, by our tests, and can be under half the real one."]}, "run_times": {"this_property": ["r²SCAN+SOC single point with band energies (12 atoms, 80 k-points, with a search for the band edges over many further k-points): 20 s on 16 vCPUs (AMD EPYC)."]}}